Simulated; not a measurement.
{"series": "Monolayers of CuInP₂S₆'s type, with Cu, X and Se", "what_changes": "the element X", "about": "These values are gathered from the members' own records, and the series may have further members that aren't given here. A pair of members is compared in the methods that have both. The methods disagree on it if two put it in opposite orders, each by more than any stated margin, and it's otherwise too close to tell if one is within that margin. Signs are counted likewise. A percentage is null where the mean size is within the margin. Agreement between methods doesn't show that they're right.", "quantities": [{"quantity": "the size of the polarisation, in pC/m", "methods_and_checks": ["Plane-wave PAW DFT in VASP, for free-standing layers with static nuclei, each in its method's own structure. Any values in HSE06 or the RPA are instead single points on the r²SCAN+rVV10 structures. Each layer's type of structure is assumed, and it may never have been made in that form. The cell is hexagonal, with 10 atoms. The polar shift is the height of the mobile ion (Cu or Ag) over the middle of the chalcogens' two planes. The barrier is the top of the path over the polar form, with that form's lattice held. Polarisations, energies and gaps weren't checked against measurements. r²SCAN+rVV10's polar displacements are 21% off those measured in bulk crystals."], "members": [{"member": "CuAlP₂Se₆", "note": "In r²SCAN+rVV10, r²SCAN, PBEsol and LDA another form lies lower. In LDA its path has a deeper well, and so a climb that is greater than the barrier. Its HSE06 values are at 600 eV and 6×6 k-points, which is finer than in most cases.", "r²SCAN+rVV10": 4.56, "r²SCAN": 4.75, "PBEsol": 4.08, "LDA": 3.99, "HSE06": 4.65}, {"member": "CuBiP₂Se₆", "note": "In r²SCAN+rVV10, PBEsol and LDA another form lies lower. In PBEsol its path has a deeper well, and so a climb that is greater than the barrier.", "r²SCAN+rVV10": 2.57, "r²SCAN": 2.43, "PBEsol": 2.87, "LDA": 2.88, "HSE06": 2.55}, {"member": "CuGaP₂Se₆", "note": "In r²SCAN+rVV10, r²SCAN, PBEsol and LDA another form lies lower. Its HSE06 values are at 600 eV and 6×6 k-points, which is finer than in most cases.", "r²SCAN+rVV10": 3.2, "r²SCAN": 3.23, "PBEsol": 2.94, "LDA": 2.93, "HSE06": 3.17}, {"member": "CuInP₂Se₆", "note": "In r²SCAN+rVV10 and r²SCAN another form lies lower.", "r²SCAN+rVV10": 3.31, "r²SCAN": 3.39, "PBEsol": 2.8, "LDA": 2.76, "HSE06": 3.32}, {"member": "CuLaP₂Se₆", "note": "In r²SCAN+rVV10, r²SCAN, PBEsol and LDA another form lies lower.", "r²SCAN+rVV10": 0.16, "r²SCAN": 0.44, "PBEsol": 0.65, "LDA": 1.02, "HSE06": 0.14}, {"member": "CuSbP₂Se₆", "note": "In r²SCAN+rVV10, PBEsol and LDA another form lies lower. In PBEsol and LDA its path has a deeper well, and so a climb that is greater than the barrier.", "r²SCAN+rVV10": 2.35, "r²SCAN": 2.0, "PBEsol": 3.13, "LDA": 3.22, "HSE06": 2.28}, {"member": "CuScP₂Se₆", "note": "In LDA it's unstable, and is left out. In r²SCAN+rVV10, r²SCAN and PBEsol another form lies lower. In r²SCAN+rVV10 and PBEsol its path has a deeper well, and so a climb that is greater than the barrier. Its HSE06 values are at 600 eV and 6×6 k-points, which is finer than in most cases.", "r²SCAN+rVV10": 4.24, "r²SCAN": 4.52, "PBEsol": 3.8, "HSE06": 4.46}, {"member": "CuYP₂Se₆", "note": "In r²SCAN+rVV10, r²SCAN, PBEsol and LDA another form lies lower. In r²SCAN+rVV10, PBEsol and LDA its path has a deeper well, and so a climb that is greater than the barrier.", "r²SCAN+rVV10": 3.35, "r²SCAN": 3.67, "PBEsol": 2.21, "LDA": 1.97, "HSE06": 3.48}], "agreement": {"margin": 0.1, "all methods": {"on_each_member's_sign": {"agree": 8, "disagree": 0}, "on_each_pair's_order": {"agree": 18, "disagree": 9, "too_close_to_tell": 1}}, "r²SCAN against r²SCAN+rVV10": {"on_each_member's_sign": {"agree": 8, "disagree": 0}, "on_each_pair's_order": {"agree": 27, "disagree": 0, "too_close_to_tell": 1}, "mean_difference": 0.0862, "mean_absolute_difference_as_percent_of_the_mean_size": 7.0, "mean_absolute_difference_in_changes_between_members_as_percent_of_their_mean_size": 17.9}, "PBEsol against r²SCAN+rVV10": {"on_each_member's_sign": {"agree": 8, "disagree": 0}, "on_each_pair's_order": {"agree": 18, "disagree": 7, "too_close_to_tell": 3}, "mean_difference": -0.158, "mean_absolute_difference_as_percent_of_the_mean_size": 18.5, "mean_absolute_difference_in_changes_between_members_as_percent_of_their_mean_size": 49.1}, "HSE06 against r²SCAN+rVV10": {"on_each_member's_sign": {"agree": 8, "disagree": 0}, "on_each_pair's_order": {"agree": 27, "disagree": 0, "too_close_to_tell": 1}, "mean_difference": 0.0387, "mean_absolute_difference_as_percent_of_the_mean_size": 2.5, "mean_absolute_difference_in_changes_between_members_as_percent_of_their_mean_size": 7.5}, "LDA against r²SCAN+rVV10": {"on_each_member's_sign": {"agree": 7, "disagree": 0}, "on_each_pair's_order": {"agree": 11, "disagree": 8, "too_close_to_tell": 2}, "mean_difference": -0.104, "mean_absolute_difference_as_percent_of_the_mean_size": 24.7, "mean_absolute_difference_in_changes_between_members_as_percent_of_their_mean_size": 65.7}}}, {"quantity": "the barrier to uniform reversal with the lattice held, in meV per cell", "methods_and_checks": ["Plane-wave PAW DFT in VASP, for free-standing layers with static nuclei, each in its method's own structure. Any values in HSE06 or the RPA are instead single points on the r²SCAN+rVV10 structures. Each layer's type of structure is assumed, and it may never have been made in that form. The cell is hexagonal, with 10 atoms. The polar shift is the height of the mobile ion (Cu or Ag) over the middle of the chalcogens' two planes. The barrier is the top of the path over the polar form, with that form's lattice held. Polarisations, energies and gaps weren't checked against measurements. r²SCAN+rVV10's polar displacements are 21% off those measured in bulk crystals."], "members": [{"member": "CuAlP₂Se₆", "note": "In r²SCAN+rVV10, r²SCAN, PBEsol and LDA another form lies lower. In LDA its path has a deeper well, and so a climb that is greater than the barrier. Its HSE06 values are at 600 eV and 6×6 k-points, which is finer than in most cases.", "r²SCAN+rVV10": 55.9, "r²SCAN": 102.32, "PBEsol": 6.68, "LDA": 1.43, "HSE06": 44.61}, {"member": "CuBiP₂Se₆", "note": "In r²SCAN+rVV10, PBEsol and LDA another form lies lower. In PBEsol its path has a deeper well, and so a climb that is greater than the barrier.", "r²SCAN+rVV10": 74.2, "r²SCAN": 99.79, "PBEsol": 36.62, "LDA": 36.61, "HSE06": 75.44}, {"member": "CuGaP₂Se₆", "note": "In r²SCAN+rVV10, r²SCAN, PBEsol and LDA another form lies lower. Its HSE06 values are at 600 eV and 6×6 k-points, which is finer than in most cases.", "r²SCAN+rVV10": 89.49, "r²SCAN": 143.71, "PBEsol": 31.26, "LDA": 22.13, "HSE06": 85.27}, {"member": "CuInP₂Se₆", "note": "In r²SCAN+rVV10 and r²SCAN another form lies lower.", "r²SCAN+rVV10": 115.21, "r²SCAN": 159.54, "PBEsol": 62.8, "LDA": 55.05, "HSE06": 105.75}, {"member": "CuLaP₂Se₆", "note": "In r²SCAN+rVV10, r²SCAN, PBEsol and LDA another form lies lower.", "r²SCAN+rVV10": 108.67, "r²SCAN": 124.69, "PBEsol": 116.15, "LDA": 132.37, "HSE06": 148.58}, {"member": "CuSbP₂Se₆", "note": "In r²SCAN+rVV10, PBEsol and LDA another form lies lower. In PBEsol and LDA its path has a deeper well, and so a climb that is greater than the barrier.", "r²SCAN+rVV10": 65.47, "r²SCAN": 93.29, "PBEsol": 26.14, "LDA": 27.84, "HSE06": 64.6}, {"member": "CuScP₂Se₆", "note": "In LDA it's unstable, and is left out. In r²SCAN+rVV10, r²SCAN and PBEsol another form lies lower. In r²SCAN+rVV10 and PBEsol its path has a deeper well, and so a climb that is greater than the barrier. Its HSE06 values are at 600 eV and 6×6 k-points, which is finer than in most cases.", "r²SCAN+rVV10": 36.65, "r²SCAN": 72.58, "PBEsol": 13.36, "HSE06": 39.17}, {"member": "CuYP₂Se₆", "note": "In r²SCAN+rVV10, r²SCAN, PBEsol and LDA another form lies lower. In r²SCAN+rVV10, PBEsol and LDA its path has a deeper well, and so a climb that is greater than the barrier.", "r²SCAN+rVV10": 36.42, "r²SCAN": 60.92, "PBEsol": 10.13, "LDA": 9.7, "HSE06": 40.81}], "agreement": {"margin": 0.5, "all methods": {"on_each_member's_sign": {"agree": 8, "disagree": 0}, "on_each_pair's_order": {"agree": 19, "disagree": 9}}, "r²SCAN against r²SCAN+rVV10": {"on_each_member's_sign": {"agree": 8, "disagree": 0}, "on_each_pair's_order": {"agree": 24, "disagree": 3, "too_close_to_tell": 1}, "mean_difference": 34.4, "mean_absolute_difference_as_percent_of_the_mean_size": 47.2, "mean_absolute_difference_in_changes_between_members_as_percent_of_their_mean_size": 43.2}, "PBEsol against r²SCAN+rVV10": {"on_each_member's_sign": {"agree": 8, "disagree": 0}, "on_each_pair's_order": {"agree": 23, "disagree": 4, "too_close_to_tell": 1}, "mean_difference": -34.9, "mean_absolute_difference_as_percent_of_the_mean_size": 50.5, "mean_absolute_difference_in_changes_between_members_as_percent_of_their_mean_size": 66.2}, "HSE06 against r²SCAN+rVV10": {"on_each_member's_sign": {"agree": 8, "disagree": 0}, "on_each_pair's_order": {"agree": 26, "disagree": 1, "too_close_to_tell": 1}, "mean_difference": 2.78, "mean_absolute_difference_as_percent_of_the_mean_size": 12.7, "mean_absolute_difference_in_changes_between_members_as_percent_of_their_mean_size": 44.1}, "LDA against r²SCAN+rVV10": {"on_each_member's_sign": {"agree": 7, "disagree": 0}, "on_each_pair's_order": {"agree": 17, "disagree": 4}, "mean_difference": -37.2, "mean_absolute_difference_as_percent_of_the_mean_size": 56.4, "mean_absolute_difference_in_changes_between_members_as_percent_of_their_mean_size": 97.5}}}, {"quantity": "the energy with no polar shift over the polar form's, on that form's lattice, in meV per cell", "methods_and_checks": ["Plane-wave PAW DFT in VASP, for free-standing layers with static nuclei, each in its method's own structure. Any values in HSE06 or the RPA are instead single points on the r²SCAN+rVV10 structures. Each layer's type of structure is assumed, and it may never have been made in that form. The cell is hexagonal, with 10 atoms. The polar shift is the height of the mobile ion (Cu or Ag) over the middle of the chalcogens' two planes. The barrier is the top of the path over the polar form, with that form's lattice held. Polarisations, energies and gaps weren't checked against measurements. r²SCAN+rVV10's polar displacements are 21% off those measured in bulk crystals."], "members": [{"member": "CuAlP₂Se₆", "note": "In r²SCAN+rVV10, r²SCAN, PBEsol and LDA another form lies lower. In LDA its path has a deeper well, and so a climb that is greater than the barrier. Its HSE06 values are at 600 eV and 6×6 k-points, which is finer than in most cases.", "r²SCAN+rVV10": 60.16, "r²SCAN": 113.18, "PBEsol": 0.73, "LDA": -21.69, "HSE06": 40.34}, {"member": "CuBiP₂Se₆", "note": "In r²SCAN+rVV10, PBEsol and LDA another form lies lower. In PBEsol its path has a deeper well, and so a climb that is greater than the barrier.", "r²SCAN+rVV10": 108.17, "r²SCAN": 153.48, "PBEsol": 53.33, "LDA": 48.41, "HSE06": 85.96}, {"member": "CuGaP₂Se₆", "note": "In r²SCAN+rVV10, r²SCAN, PBEsol and LDA another form lies lower. Its HSE06 values are at 600 eV and 6×6 k-points, which is finer than in most cases.", "r²SCAN+rVV10": 89.49, "r²SCAN": 148.57, "PBEsol": 28.77, "LDA": 5.26, "HSE06": 85.27}, {"member": "CuInP₂Se₆", "note": "In r²SCAN+rVV10 and r²SCAN another form lies lower.", "r²SCAN+rVV10": 115.21, "r²SCAN": 165.54, "PBEsol": 61.0, "LDA": 50.81, "HSE06": 105.75}, {"member": "CuLaP₂Se₆", "note": "In r²SCAN+rVV10, r²SCAN, PBEsol and LDA another form lies lower.", "r²SCAN+rVV10": 140.41, "r²SCAN": 165.62, "PBEsol": 128.44, "LDA": 136.44, "HSE06": 149.71}, {"member": "CuSbP₂Se₆", "note": "In r²SCAN+rVV10, PBEsol and LDA another form lies lower. In PBEsol and LDA its path has a deeper well, and so a climb that is greater than the barrier.", "r²SCAN+rVV10": 99.68, "r²SCAN": 150.0, "PBEsol": 41.01, "LDA": 39.36, "HSE06": 85.03}, {"member": "CuScP₂Se₆", "note": "In LDA it's unstable, and is left out. In r²SCAN+rVV10, r²SCAN and PBEsol another form lies lower. In r²SCAN+rVV10 and PBEsol its path has a deeper well, and so a climb that is greater than the barrier. Its HSE06 values are at 600 eV and 6×6 k-points, which is finer than in most cases.", "r²SCAN+rVV10": 57.91, "r²SCAN": 115.72, "PBEsol": 8.15, "HSE06": 52.68}, {"member": "CuYP₂Se₆", "note": "In r²SCAN+rVV10, r²SCAN, PBEsol and LDA another form lies lower. In r²SCAN+rVV10, PBEsol and LDA its path has a deeper well, and so a climb that is greater than the barrier.", "r²SCAN+rVV10": 65.16, "r²SCAN": 105.47, "PBEsol": 36.34, "LDA": 40.36, "HSE06": 56.81}], "agreement": {"margin": 0.5, "all methods": {"on_each_member's_sign": {"agree": 7, "disagree": 1}, "on_each_pair's_order": {"agree": 21, "disagree": 5, "too_close_to_tell": 2}}, "r²SCAN against r²SCAN+rVV10": {"on_each_member's_sign": {"agree": 8, "disagree": 0}, "on_each_pair's_order": {"agree": 24, "disagree": 3, "too_close_to_tell": 1}, "mean_difference": 47.7, "mean_absolute_difference_as_percent_of_the_mean_size": 51.8, "mean_absolute_difference_in_changes_between_members_as_percent_of_their_mean_size": 35.1}, "PBEsol against r²SCAN+rVV10": {"on_each_member's_sign": {"agree": 8, "disagree": 0}, "on_each_pair's_order": {"agree": 26, "disagree": 2}, "mean_difference": -47.3, "mean_absolute_difference_as_percent_of_the_mean_size": 51.4, "mean_absolute_difference_in_changes_between_members_as_percent_of_their_mean_size": 52.6}, "HSE06 against r²SCAN+rVV10": {"on_each_member's_sign": {"agree": 8, "disagree": 0}, "on_each_pair's_order": {"agree": 26, "disagree": 1, "too_close_to_tell": 1}, "mean_difference": -9.33, "mean_absolute_difference_as_percent_of_the_mean_size": 12.7, "mean_absolute_difference_in_changes_between_members_as_percent_of_their_mean_size": 33.1}, "LDA against r²SCAN+rVV10": {"on_each_member's_sign": {"agree": 6, "disagree": 1}, "on_each_pair's_order": {"agree": 19, "disagree": 2}, "mean_difference": -54.2, "mean_absolute_difference_as_percent_of_the_mean_size": 55.9, "mean_absolute_difference_in_changes_between_members_as_percent_of_their_mean_size": 100.0}}}, {"quantity": "the polar shift, in Å", "methods_and_checks": ["Plane-wave PAW DFT in VASP, for free-standing layers with static nuclei, each in its method's own structure. Any values in HSE06 or the RPA are instead single points on the r²SCAN+rVV10 structures. Each layer's type of structure is assumed, and it may never have been made in that form. The cell is hexagonal, with 10 atoms. The polar shift is the height of the mobile ion (Cu or Ag) over the middle of the chalcogens' two planes. The barrier is the top of the path over the polar form, with that form's lattice held. Polarisations, energies and gaps weren't checked against measurements. r²SCAN+rVV10's polar displacements are 21% off those measured in bulk crystals."], "members": [{"member": "CuAlP₂Se₆", "note": "In r²SCAN+rVV10, r²SCAN, PBEsol and LDA another form lies lower. In LDA its path has a deeper well, and so a climb that is greater than the barrier. Its HSE06 values are at 600 eV and 6×6 k-points, which is finer than in most cases.", "r²SCAN+rVV10": 1.172, "r²SCAN": 1.237, "PBEsol": 1.08, "LDA": 1.062}, {"member": "CuBiP₂Se₆", "note": "In r²SCAN+rVV10, PBEsol and LDA another form lies lower. In PBEsol its path has a deeper well, and so a climb that is greater than the barrier.", "r²SCAN+rVV10": 1.276, "r²SCAN": 1.329, "PBEsol": 1.246, "LDA": 1.255}, {"member": "CuGaP₂Se₆", "note": "In r²SCAN+rVV10, r²SCAN, PBEsol and LDA another form lies lower. Its HSE06 values are at 600 eV and 6×6 k-points, which is finer than in most cases.", "r²SCAN+rVV10": 1.25, "r²SCAN": 1.316, "PBEsol": 1.236, "LDA": 1.222}, {"member": "CuInP₂Se₆", "note": "In r²SCAN+rVV10 and r²SCAN another form lies lower.", "r²SCAN+rVV10": 1.304, "r²SCAN": 1.345, "PBEsol": 1.298, "LDA": 1.302}, {"member": "CuLaP₂Se₆", "note": "In r²SCAN+rVV10, r²SCAN, PBEsol and LDA another form lies lower.", "r²SCAN+rVV10": 1.247, "r²SCAN": 1.289, "PBEsol": 1.191, "LDA": 1.212}, {"member": "CuSbP₂Se₆", "note": "In r²SCAN+rVV10, PBEsol and LDA another form lies lower. In PBEsol and LDA its path has a deeper well, and so a climb that is greater than the barrier.", "r²SCAN+rVV10": 1.272, "r²SCAN": 1.335, "PBEsol": 1.212, "LDA": 1.214}, {"member": "CuScP₂Se₆", "note": "In LDA it's unstable, and is left out. In r²SCAN+rVV10, r²SCAN and PBEsol another form lies lower. In r²SCAN+rVV10 and PBEsol its path has a deeper well, and so a climb that is greater than the barrier. Its HSE06 values are at 600 eV and 6×6 k-points, which is finer than in most cases.", "r²SCAN+rVV10": 1.141, "r²SCAN": 1.236, "PBEsol": 1.139}, {"member": "CuYP₂Se₆", "note": "In r²SCAN+rVV10, r²SCAN, PBEsol and LDA another form lies lower. In r²SCAN+rVV10, PBEsol and LDA its path has a deeper well, and so a climb that is greater than the barrier.", "r²SCAN+rVV10": 1.182, "r²SCAN": 1.243, "PBEsol": 1.084, "LDA": 1.115}], "agreement": {"margin": 0.01, "all methods": {"on_each_member's_sign": {"agree": 8, "disagree": 0}, "on_each_pair's_order": {"agree": 19, "disagree": 3, "too_close_to_tell": 6}}, "r²SCAN against r²SCAN+rVV10": {"on_each_member's_sign": {"agree": 8, "disagree": 0}, "on_each_pair's_order": {"agree": 22, "disagree": 0, "too_close_to_tell": 6}, "mean_difference": 0.0607, "mean_absolute_difference_as_percent_of_the_mean_size": 4.9, "mean_absolute_difference_in_changes_between_members_as_percent_of_their_mean_size": 27.7}, "PBEsol against r²SCAN+rVV10": {"on_each_member's_sign": {"agree": 8, "disagree": 0}, "on_each_pair's_order": {"agree": 21, "disagree": 3, "too_close_to_tell": 4}, "mean_difference": -0.0447, "mean_absolute_difference_as_percent_of_the_mean_size": 3.6, "mean_absolute_difference_in_changes_between_members_as_percent_of_their_mean_size": 65.5}, "LDA against r²SCAN+rVV10": {"on_each_member's_sign": {"agree": 7, "disagree": 0}, "on_each_pair's_order": {"agree": 16, "disagree": 0, "too_close_to_tell": 5}, "mean_difference": -0.0459, "mean_absolute_difference_as_percent_of_the_mean_size": 3.7, "mean_absolute_difference_in_changes_between_members_as_percent_of_their_mean_size": 73.2}}}, {"quantity": "the gap, in eV", "methods_and_checks": ["Plane-wave PAW DFT in VASP, for free-standing layers with static nuclei, each in its method's own structure. Any values in HSE06 or the RPA are instead single points on the r²SCAN+rVV10 structures. Each layer's type of structure is assumed, and it may never have been made in that form. The cell is hexagonal, with 10 atoms. The polar shift is the height of the mobile ion (Cu or Ag) over the middle of the chalcogens' two planes. The barrier is the top of the path over the polar form, with that form's lattice held. Polarisations, energies and gaps weren't checked against measurements. r²SCAN+rVV10's polar displacements are 21% off those measured in bulk crystals."], "members": [{"member": "CuAlP₂Se₆", "note": "In r²SCAN+rVV10, r²SCAN, PBEsol and LDA another form lies lower. In LDA its path has a deeper well, and so a climb that is greater than the barrier. Its HSE06 values are at 600 eV and 6×6 k-points, which is finer than in most cases.", "r²SCAN+rVV10": 1.777, "r²SCAN": 1.736, "PBEsol": 1.395, "PBEsol with spin–orbit coupling": 1.353, "LDA": 1.451, "HSE06": 2.405}, {"member": "CuBiP₂Se₆", "note": "In r²SCAN+rVV10, PBEsol and LDA another form lies lower. In PBEsol its path has a deeper well, and so a climb that is greater than the barrier.", "r²SCAN+rVV10": 1.702, "r²SCAN": 1.701, "PBEsol": 1.27, "LDA": 1.256, "HSE06": 2.241}, {"member": "CuGaP₂Se₆", "note": "In r²SCAN+rVV10, r²SCAN, PBEsol and LDA another form lies lower. Its HSE06 values are at 600 eV and 6×6 k-points, which is finer than in most cases.", "r²SCAN+rVV10": 1.235, "r²SCAN": 1.216, "PBEsol": 0.928, "PBEsol with spin–orbit coupling": 0.868, "LDA": 0.907, "HSE06": 1.88}, {"member": "CuInP₂Se₆", "note": "In r²SCAN+rVV10 and r²SCAN another form lies lower.", "r²SCAN+rVV10": 1.411, "r²SCAN": 1.393, "PBEsol": 1.002, "PBEsol with spin–orbit coupling": 0.946, "LDA": 0.973, "HSE06": 2.05}, {"member": "CuLaP₂Se₆", "note": "In r²SCAN+rVV10, r²SCAN, PBEsol and LDA another form lies lower.", "r²SCAN+rVV10": 1.781, "r²SCAN": 1.805, "PBEsol": 1.477, "PBEsol with spin–orbit coupling": 1.443, "LDA": 1.477, "HSE06": 2.471}, {"member": "CuSbP₂Se₆", "note": "In r²SCAN+rVV10, PBEsol and LDA another form lies lower. In PBEsol and LDA its path has a deeper well, and so a climb that is greater than the barrier.", "r²SCAN+rVV10": 1.495, "r²SCAN": 1.511, "PBEsol": 1.058, "PBEsol with spin–orbit coupling": 1.006, "LDA": 1.035, "HSE06": 1.981}, {"member": "CuScP₂Se₆", "note": "In LDA it's unstable, and is left out. In r²SCAN+rVV10, r²SCAN and PBEsol another form lies lower. In r²SCAN+rVV10 and PBEsol its path has a deeper well, and so a climb that is greater than the barrier. Its HSE06 values are at 600 eV and 6×6 k-points, which is finer than in most cases.", "r²SCAN+rVV10": 1.678, "r²SCAN": 1.793, "PBEsol": 1.379, "PBEsol with spin–orbit coupling": 1.305, "HSE06": 2.425}, {"member": "CuYP₂Se₆", "note": "In r²SCAN+rVV10, r²SCAN, PBEsol and LDA another form lies lower. In r²SCAN+rVV10, PBEsol and LDA its path has a deeper well, and so a climb that is greater than the barrier.", "r²SCAN+rVV10": 1.696, "r²SCAN": 1.766, "PBEsol": 1.286, "PBEsol with spin–orbit coupling": 1.249, "LDA": 1.266, "HSE06": 2.441}], "agreement": {"margin": 0.02, "all methods": {"on_each_member's_sign": {"agree": 8, "disagree": 0}, "on_each_pair's_order": {"agree": 20, "disagree": 4, "too_close_to_tell": 4}}, "r²SCAN against r²SCAN+rVV10": {"on_each_member's_sign": {"agree": 8, "disagree": 0}, "on_each_pair's_order": {"agree": 21, "disagree": 3, "too_close_to_tell": 4}, "mean_difference": 0.0182, "mean_absolute_difference_as_percent_of_the_mean_size": 2.4, "mean_absolute_difference_in_changes_between_members_as_percent_of_their_mean_size": 26.7}, "PBEsol against r²SCAN+rVV10": {"on_each_member's_sign": {"agree": 8, "disagree": 0}, "on_each_pair's_order": {"agree": 23, "disagree": 1, "too_close_to_tell": 4}, "mean_difference": -0.372, "mean_absolute_difference_as_percent_of_the_mean_size": 23.3, "mean_absolute_difference_in_changes_between_members_as_percent_of_their_mean_size": 30.9}, "HSE06 against r²SCAN+rVV10": {"on_each_member's_sign": {"agree": 8, "disagree": 0}, "on_each_pair's_order": {"agree": 21, "disagree": 3, "too_close_to_tell": 4}, "mean_difference": 0.64, "mean_absolute_difference_as_percent_of_the_mean_size": 40.1, "mean_absolute_difference_in_changes_between_members_as_percent_of_their_mean_size": 48.5}, "PBEsol with spin–orbit coupling against r²SCAN+rVV10": {"on_each_member's_sign": {"agree": 7, "disagree": 0}, "on_each_pair's_order": {"agree": 19, "disagree": 0, "too_close_to_tell": 2}, "mean_difference": -0.415, "mean_absolute_difference_as_percent_of_the_mean_size": 26.2, "mean_absolute_difference_in_changes_between_members_as_percent_of_their_mean_size": 28.1}, "LDA against r²SCAN+rVV10": {"on_each_member's_sign": {"agree": 7, "disagree": 0}, "on_each_pair's_order": {"agree": 19, "disagree": 0, "too_close_to_tell": 2}, "mean_difference": -0.39, "mean_absolute_difference_as_percent_of_the_mean_size": 24.6, "mean_absolute_difference_in_changes_between_members_as_percent_of_their_mean_size": 31.7}}}]}